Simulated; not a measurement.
{"formula": "CeThO4", "space_group": "P4/mmm", "property": "spin–orbit splittings at the band edges", "method": {"name": "r²SCAN with spin–orbit coupling", "program": "dft", "known_error": "In our tests on 11 semiconductors with no atom heavier than tellurium, r²SCAN's split-off energies were typically 5% under the measured ones (in Carrier and Wei, arXiv:cond-mat/0403409), while its gaps are usually too narrow, and its spin splittings have had only one test against measurement (Sakano et al., arXiv:1205.3005)."}, "notes": ["The bands, and so the gap, were made self-consistent with spin–orbit coupling, with no atom moved.", "The crystal has an inversion, which with time reversal keeps every level twofold, so no band's spins are split.", "The remaining notes are on the crystal's structure and ground state.", "The gap in r²SCAN is typically 20 to 30% too narrow, by our tests.", "With spin–orbit coupling a gap in r²SCAN is usually too narrow, so it needn't be nearer the real one than the gap without."], "structure": {"cell": {"a": 3.906, "c": 5.522}, "sites": [["Ce", "1a", 0, 0, 0], ["Th", "1d", 0.5, 0.5, 0.5], ["O", "4i", 0, 0.5, 0.2456]], "relaxed_in": "r²SCAN", "starting_structure": "a calculated one from the Materials Project"}, "values": {"r²SCAN_gap_without_the_coupling_eV": 1.94, "r²SCAN_gap_with_the_coupling_eV": 1.81, "valence_top_at": "X", "conduction_bottom_at": "A", "valence_spin_splitting_meV": 0, "valence_spin_splitting_coefficient_α_eV_Å": 0, "conduction_spin_splitting_meV": 0, "conduction_spin_splitting_coefficient_α_eV_Å": 0}, "ground_state": {"method": "r²SCAN", "program": "dft", "energy_above_hull_meV_per_atom": 9, "magnetic_order": "none"}, "notes_on_the_results": {"notes": ["Without the coupling, neither edge is a threefold level that lies clear of the other bands, so no split-off energy is given."]}, "run_times": {"this_property": ["r²SCAN+SOC single point with band energies (6 atoms, 96 k-points, with a search for the band edges over many further k-points): 6 s on 16 vCPUs (Intel Xeon)."]}}